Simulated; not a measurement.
{"formula": "Ta3PoI7", "space_group": "P3m1", "property": "refractive index and optical absorption", "method": {"name": "r²SCAN with spin–orbit coupling, by independent particles, with the shift that would give HSE06's gap without the coupling, and without excitons, local fields or phonons", "program": "dft", "known_error": "In our tests it missed 15 measured gaps of compounds of Tl, Pb or Bi by 0.4 eV on average, mostly too low, and eight refractive indices were 4% too high."}, "notes": ["Each transition is smeared by 0.1 eV, which limits how well an onset is placed.", "The onsets share the error of HSE06's gap. We have no test on such crystals, and in our tests on other compounds of early transition metals HSE06 was usually wider than the measured gap, mostly an edge of absorption, by 0.4 to 1.0 eV.", "The remaining notes are on the crystal's structure and ground state.", "Nearly all the compounds of Po from which the hull is built are copies of like elements' compounds, so a missing competing phase is likelier than usual.", "Without spin–orbit coupling, the gap in r²SCAN+rVV10 of a compound of Pb, Bi or Po can be far wider than the real one, as it is in PbTe and Bi₂Te₃.", "With spin–orbit coupling a gap in r²SCAN+rVV10 is usually too narrow, so it needn't be nearer the real one than the gap without."], "caution": "Some of these results are doubtful; see the notes after them.", "values": {"refractive_index_at_long_wavelengths": 2.93, "electronic_permittivity": 8.59, "refractive_index_at_589_nm": 3.07, "refractive_index_at_589_nm_by_polarisation": {"across c": 3.26, "along c": 2.84}, "birefringence_at_long_wavelengths": 0.204, "birefringence_at_589_nm": 0.413, "abbe_number": null, "onset_of_direct_absorption_at_1_per_μm_eV": 1.12, "onset_above_band_gap_eV": 0.17, "onset_of_direct_absorption_at_10_per_μm_eV": 1.96, "direct_absorption_at_589_nm_per_μm": 14, "efficiency_of_an_ideal_solar_cell_0.5_μm_thick_by_direct_absorption_percent": 27.1}, "structure": {"cell": {"a": 7.633, "c": 7.113}, "sites": [["Ta", "3d", 0.1303, 0.8697, 0], ["Po", "1a", 0, 0, 0.3099], ["I", "1b", "1/3", "2/3", 0.7927], ["I", "3d", 0.5012, 0.4988, 0.2142], ["I", "3d", 0.8306, 0.1694, 0.7406]], "relaxed_in": "r²SCAN+rVV10", "starting_structure": "a calculated one, made by putting other elements into a structure from the Materials Project or the Crystallography Open Database, with its cell estimated from like compounds, by learned potentials and a fit to DFT's volumes"}, "ground_state": {"method": "r²SCAN+rVV10", "program": "dft", "energy_above_hull_meV_per_atom": 3, "magnetic_order": "none"}, "notes_on_the_results": {"notes": ["Every transition is moved up by 0.48 eV, which without the coupling would make the least direct gap 1.07 eV, as in HSE06. The coupling narrows r²SCAN's least direct gap by 0.11 eV, to 0.48 eV, which the shift makes 0.96 eV. It narrows r²SCAN's band gap by 0.12 eV, and the same change turns the 1.07 eV in HSE06 into 0.95 eV.", "The absorption at 589 nm is rough: near that height above the edge, a sum on this k-mesh without the coupling is up to 30% off the converged absorption. The absorption that is given below without the coupling is the converged one.", "The polarisations' onsets lie close together: their spread, from where one reaches 1 per μm to where all do, is 0.01 eV.", "Up to 8 eV, the mean ε₂, smoothed by 0.1 eV, has peaks of 3.9 at 2.2 eV, 8.1 at 3.6 eV and 6.7 at 5.0 eV.", "Light of 589 nm lies above the direct gap, so the index there is the real part of a complex one, which we haven't tested and which can change fast with the wavelength. The mean index doesn't rise from 656 nm to 486, where it is 3.22 and 2.93, so it has no Abbe number.", "Sunlight (AM1.5G) offers 50.7 mA/cm² above the band gap of 0.95 eV, of which a film 500 nm thick on a mirror, with no reflection at its front, absorbs 44.5. With only the radiative loss of a perfect absorber with that gap, a film's efficiency would be 27.1%.", "Without the coupling, by the same functional and shift, absorption would reach 1 per μm at 1.15 eV, which is 0.08 eV above its band gap of 1.07 eV; the spread between polarisations would be 0.08 eV; at 589 nm the absorption would be 16 per μm and the index 3.18; a film's efficiency would be 30.3%.", "Local fields would lower the index and the absorption most for light polarised perpendicular to its layers. In our tests on four layered semiconductors, that index less the one within the layers was 0.2 to 0.6 too high, so a large birefringence may be half the real one, and a small one many times too small or of the wrong sign. The coupling could be strong enough here to have inverted the bands, which this crystal's symmetry wouldn't show. If it has, this isn't an ordinary insulator's spectrum."]}, "run_times": {"this_property": ["r²SCAN single point, 2 runs (11 atoms): 48 s (36 k-points) and 95 s (150 k-points) on 4 vCPUs (Intel Xeon).", "r²SCAN single point with band energies (11 atoms, 80 k-points, bands at 51 k-points): 22 s on 16 vCPUs (Intel Xeon).", "r²SCAN single point with band energies (11 atoms, 80 k-points, bands at 10 k-points): 53 s on 4 vCPUs (Intel Xeon).", "HSE06 single point, 2 runs (11 atoms, 48 k-points): 48 to 60 s each on 16 vCPUs (Intel Xeon).", "r²SCAN+SOC single point with band energies (11 atoms, 48 k-points, with a search for the band edges over many further k-points): 7.0 min on 16 vCPUs (Intel Xeon).", "r²SCAN+SOC ground state and band symmetries (11 atoms, 4×4×4 k-mesh): 2.5 min on 16 vCPUs (Intel Xeon).", "r²SCAN+SOC single point with independent-particle optics (11 atoms, 5×5×5 k-mesh, 15×15×15 k-mesh for the optics, 156 empty bands): 98 min on 32 vCPUs (Intel Xeon).", "r²SCAN single point with independent-particle optics (11 atoms, 5×5×5 k-mesh, 15×15×15 k-mesh for the optics, 78 empty bands): 13 min on 16 vCPUs (Intel Xeon).", "r²SCAN single point with independent-particle optics (11 atoms, 5×5×5 k-mesh, 78 empty bands, k·p interpolation between the k-points): 24 min on 4 vCPUs (Intel Xeon).", "Together these used 61 vCPU-hours."]}}